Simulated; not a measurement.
{"formula": "Y2Ni3CuSn4", "space_group": "P-4m2", "property": "electric field gradients and quadrupole couplings", "method": {"name": "r²SCAN", "program": "our DFT code", "known_error": "In our tests on 74 crystals, 83 quadrupole couplings of various elements lay typically 10% from the measured ones, and within 25% four times in five, though small ones can be far off."}, "notes": ["The gradients are for atoms at rest. Vzz is the tensor's principal value of largest size. A coupling is the size of eQVzz/h, for the isotope's tabulated quadrupole moment Q (Stone, IAEA, INDC(NDS)-0833, 2021). A site's number counts its element's sites in the structure's order.", "Spin–orbit coupling is left out, which can move the gradients at and beside Sn. In our tests it moved some heavy elements' by next to nothing, and Bi's in Bi₂Se₃ by over half."], "caution": "Some of these results are doubtful; see the notes after them.", "values": {"sites": {"Y": {"Vzz_1e21_V_per_m2": 2.35, "asymmetry": 0.32}, "Ni1": {"Vzz_1e21_V_per_m2": -0.35, "asymmetry": 0.0, "isotope": "61Ni", "quadrupole_coupling_size_MHz": 1.35, "highest_NQR_line_MHz": 0.676}, "Ni2": {"Vzz_1e21_V_per_m2": -1.4, "asymmetry": 0.01, "isotope": "61Ni", "quadrupole_coupling_size_MHz": 5.47, "highest_NQR_line_MHz": 2.73}, "Cu": {"Vzz_1e21_V_per_m2": -0.22, "asymmetry": 0.0, "Vzz_axis": "along c", "isotope": "63Cu", "quadrupole_coupling_size_MHz": 1.17, "highest_NQR_line_MHz": 0.586}, "Sn1": {"Vzz_1e21_V_per_m2": -10.3, "asymmetry": 0.0}, "Sn2": {"Vzz_1e21_V_per_m2": -10.5, "asymmetry": 0.0}, "Sn3": {"Vzz_1e21_V_per_m2": -2.48, "asymmetry": 0.62}}}, "structure": {"cell": {"a": 4.341, "c": 10.237}, "sites": [["Y", "2g", 0, 0.5, 0.2409], ["Ni", "1a", 0, 0, 0], ["Ni", "2g", 0, 0.5, 0.6284], ["Cu", "1b", 0.5, 0.5, 0], ["Sn", "1c", 0.5, 0.5, 0.5], ["Sn", "1d", 0, 0, 0.5], ["Sn", "2g", 0, 0.5, 0.8688]], "relaxed_in": "r²SCAN", "starting_structure": "a guess, made by putting other elements into a known structure and scaling its cell"}, "ground_state": {"method": "r²SCAN", "program": "our DFT code", "energy_above_hull_meV_per_atom": 28, "magnetic_order": "none"}, "notes_on_the_results": {"notes": ["At Cu, a coarser mesh of k-points changes the gradient by 9%.", "By Löwdin's projections, Cu's d orbitals hold 9.74 electrons, and dxy + dx²−y² − (dxz + dyz)/2 − dz² is +0.01, with z along the axis of Vzz. These counts move charge from anions to cations, so they compare only between sites with like neighbours, and to about 0.03 electron. A positive imbalance makes Vzz more positive, but uneven p orbitals, which aren't counted, often outweigh it.", "The gradient at Ni1 and Ni2 is less sure than the known error says. In our repeats of gradients over 0.3 × 10²¹ V/m² that passed our other checks, our DFT code's and VASP's sizes differed by over a quarter at 17 of 48 sites of Ni and 12 of 44 of Ir, against 4% of all others.", "At Y, Ni1, Ni2, Sn1, Sn2 and Sn3, a coarser mesh of k-points may change the gradient by up to a quarter, or by 0.04 × 10²¹ V/m² where it is small."]}, "run_times": {"this_property": ["Our DFT code, r²SCAN single point with electric field gradients (10 atoms, 2,048 k-points): 38 s on 16 vCPUs (AMD EPYC).", "Our DFT code, r²SCAN single point with electric field gradients (10 atoms, 968 k-points): 63 s on 4 vCPUs (AMD EPYC).", "Our DFT code, r²SCAN single point (10 atoms, 486 k-points): 48 s on 4 vCPUs (AMD EPYC).", "Together these used 18 vCPU-minutes."]}}